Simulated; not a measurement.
{"defect": "a dangling bond on N, backed by three Ga", "passivant": "Se in place of the N", "place": "1.3 Å into the GaN from interface 2, the N face, (000-1), of GaN under Al₂O₃", "stack": "Al₂O₃ on GaN(0001)", "series": ["one dangling bond's passivants (at H167, a dangling bond on N, backed by three Ga) in a stack of Al₂O₃ on GaN(0001), by the passivant", "Se in place of the N on the dangling bonds in a stack of Al₂O₃ on GaN(0001)", "Se in place of the X (X is the site's own atom), at the dangling bond that H167 leaves in a stack of Al₂O₃ on Al₀.₂₅Ga₀.₇₅N(0001), and in stacks of the same bonding, by the channel's share of Al"], "model": "The clean cell has 285 atoms and is 11.5 × 11.5 Å in the plane. It repeats 13 Å of GaN and 11 Å of amorphous Al₂O₃, with no vacuum. The cell is a periodic stack of 13 Å of GaN(0001), at its own r²SCAN lattice in the plane, and 11 Å of amorphous Al₂O₃, of about 3.2 g/cm³. The channel's two faces have 14 Ga–O, 12 N–Al, 3 N–H and 1 Ga–H bonds. The film has just enough oxygen to close every shell. The learned potentials NEP89 and PET-MAD melted the film and cooled it over about 110 ps, with restraints that kept the faces' chosen bonds, the layers and a small dipole, and hindered its crystallising. It was chosen from several such quenches for a clean gap and a weak field in the channel, in r²SCAN. r²SCAN made and undid 24 defects in it, to let it settle, and relaxed its atoms and its period. A real interface has many local structures, and this is only one model. The disorder of so small a cell leaves a built-in field of about 0.9 V/nm in the film, in HSE06, which shifts its levels with depth. The Al₂O₃ has partly ordered, following the crystal, with its O in five planes, so it is no true glass, though its band edges are taken as the glass's.", "method": "Plane-wave PAW DFT in our DFT code, with waves that fade out about a cutoff of 510 eV and end at 561, the one k-point (¼, ¼, ¼) and 0.01 eV of Gaussian smearing. The meta-GGA r²SCAN and the screened hybrid HSE06 each relaxed all the atoms, at a fixed lattice. The learned potential PET-MAD, which knows no charge, relaxed 11 starts of the bare defect and 17 with the passivant, and proposed their forms. Rough neutral single points, and then the relaxed states' orbitals, suggested which charges could be stable with the Fermi level between about -1.5 and 4.0 eV on HSE06's scale below. No charge past ±4 was tried, nor past ±2 in a cell that differs from the clean one only by an O atom or an added H. r²SCAN relaxed the likeliest forms, and any that were built by rule, with the charge +1, 0 or −1 when bare and +2, +1 or 0 with the passivant. HSE06 relaxed the lowest of them, and further starts. Each charge's lowest state was then solved again with a free spin and a search for lower electronic states. A charge counts only if it stays at the defect, and its periodic images are removed by this study's own solution of Komsa and Pasquarello's model for layered dielectrics. The single points are only of the charges that HSE06 holds. So small a cell can't show a shallow level. A layer's band edges are calculated apart, in the same functional on a k-mesh, and lined up by the potential at its inner atoms. They are the bulk material's, and lack a thin layer's confinement, though a monolayer's are those of the lone sheet. A crystal's have r²SCAN's shift from spin–orbit coupling, which nothing else has, and a glass's lie in the tails of its bands. No energy has vibrations or temperature.", "known_errors": "Against 10 measured activation energies of H₂'s reaction with dangling bonds and of the H's loss, with zero-point terms, HSE06 was 0.35 eV off on average (16% of their size). That missed our marks, but beat predicting no change between like cases. The others' mean misses were: HISS 0.36 eV (17%), r²SCAN 0.39 eV (18%). At the Si and Ge of a channel, its barriers counted from H₂ in the gas were on average 0.33 eV too low (21%), and its energies to free an H atom 0.48 eV too high (18%). Some of the measured barriers count from H₂ dissolved in the oxide, which could move that first error by 0.1 eV (6%) either way. Those are all in Si, SiGe, SiC or SiO₂, and no other material's, passivant's or step's energy was checked. r²SCAN's anharmonic X–H stretches were on average 2.6% from 12 measured ones, some of them on free surfaces. That failed our check, as it did no better between like cases than predicting no change. Against 10 measured levels of dangling bonds at Si and SiC under SiO₂, HSE06 was 0.58 eV off on average (28% of the gap). That failed our check, as it did no better between like cases than predicting no change. On Si its +1/0 levels were on average 0.31 eV too low (28%), and its 0/−1 levels 0.13 eV too high (12%). On SiC those of a C adatom over a second-layer C, which may not be the measured centre, were 2.01 eV too high (62%). On the hollow site, which was tried afterwards, its +1/0 level was 0.43 eV too low (13%), and its 0/−1 level 0.92 eV too high (28%). Against 46 measured levels of main-group defects in bulk crystals, placed in the middle of such stacks' channels, HSE06 gave a value for 43, and was 0.13 eV off on average (7% of the gap). That missed our marks, but beat predicting no change between like cases. Against 24 measured levels of transition metals placed likewise, HSE06 was 0.18 eV off on average (13% of the gap). That passed our check. Against 9 measured levels in insulators, which are less surely assigned, HSE06 gave a value for 7, and was 0.54 eV off on average (8% of the insulator's calculated gap), mostly too low. That missed our marks, but beat predicting no change between like cases. Against 36 measured valence offsets at insulators, HSE06 was 0.73 eV off on average (36% of their size), mostly too low. That missed our marks, but beat predicting no change between like cases. HSE06's isotropic hyperfine couplings were a median of 22% from 9 measured ones. That missed our marks, but beat predicting no change between like cases. This stack's HSE06 barrier for holes from GaN into amorphous Al₂O₃, at its (0001) face, is 0.65 eV (60%) under the median of 5 laboratories' measurements, which span 1.4 eV. This stack's HSE06 barrier for holes from GaN into amorphous Al₂O₃, at its (000-1) face, is 0.56 eV (28%) under one laboratory's measurement. This stack's HSE06 barrier for electrons from GaN into amorphous Al₂O₃, at its (0001) face, is 0.40 eV (18%) under one laboratory's measurement. A 4×4 k-mesh moved r²SCAN's formation energies of seven defects by up to 0.03 eV (about 1%) in a stack on Si that is 12 Å wide, and a Si vacancy's by 0.18 eV (about 5%) in one of 11 Å. The search for forms had one round unless the method says two, and it can miss a lower one, above all in a glass. After one round, a harder search put some charge over 0.1 eV lower in r²SCAN in 18 of 70 random defects, by 0.55 eV on average (19% of those formation energies) and up to 1.3. After two, a third round did so in 8 of 50 others, by 0.47 eV on average (23% of those formation energies) and up to 1.0. A state with fewer than two unpaired electrons had our DFT code's light search for lower electronic states, and its standard one lowered none of 180 such states. In 139 defects, VASP's r²SCAN levels on the same structures differed by 0.02 eV on average (0.8% of the first layer's HSE06 gap). In 73 cases drawn at random, a wider search from another seed found a passivated form over 0.1 eV lower in r²SCAN for 21, by up to 3.44 eV (74% of its binding energy). In 69 cases, VASP's r²SCAN binding energy on the same structures differed by 0.03 eV on average (0.5%).", "notes": ["With the passivant: Other charges were tried only in r²SCAN, which gave none that HSE06 took up. This cell can't show a shallow level."], "conventions": "Edges, levels and orbitals count from each functional's own valence edge of GaN, where that layer comes nearest to the bare defect. A built-in field makes that edge vary with depth, which moves any energy that changes the charge. A binding energy is what it takes to remove the passivant, and a reaction energy is negative where passivation gives energy off. A solid element has its r²SCAN structure, a dense k-mesh, and no spin unless it's Cr, Mn, Fe, Co or Ni. An energy at an edge or at mid-gap has the Fermi level there in GaN, and each defect in its lowest held charge. Atoms keep their numbers in the clean stack, added ones follow those, and z runs across the layers. Each near atom is at its periodic image nearest the defect, so a bond may cross the cell's edge. An IAO charge is an atom's charge in our DFT code's intrinsic atomic orbitals.", "band_edges_eV": {"HSE06": {"GaN": {"valence": 0.0, "conduction": 3.21}, "amorphous Al₂O₃": {"valence": -1.45, "conduction": 3.98}}, "HISS": {"GaN": {"valence": 0.0, "conduction": 4.06}, "amorphous Al₂O₃": {"valence": -1.72, "conduction": 4.79}}, "TASK": {"GaN": {"valence": 0.0, "conduction": 3.11}, "amorphous Al₂O₃": {"valence": -1.28, "conduction": 4.83}}, "r²SCAN": {"GaN": {"valence": 0.0, "conduction": 2.36}, "amorphous Al₂O₃": {"valence": -1.18, "conduction": 3.19}}, "G₀W₀ from HSE06, in the bulk crystal, on HSE06's scale, with no like correction to the defect's levels": {"known_error": "G₀W₀'s edges aren't shown to be better than the hybrids'. It has no vertex terms or vibrations, its gap of Si is 1.41 eV, or 26% over the 1.12 measured at room temperature, and a start from r²SCAN made seven crystals' gaps 6 to 15% narrower.", "GaN": {"valence": -0.8, "conduction": 3.11}}}, "reaction_energy_at_mid-gap_eV": {"exchanging atoms with trigonal Se and N₂ molecules": {"HSE06": -1.07, "HISS": -1.15, "r²SCAN": -0.76}}, "effect on the gap of GaN": {"bare, it has a deep level in the gap; with the passivant, it is neutral across the gap": ["HSE06", "HISS", "r²SCAN"]}, "lowest_held_charges_as_the_Fermi_level_rises_through_that_gap": {"bare": {"HSE06": ["0", "−1"], "HISS": ["0", "−1"], "TASK": ["0", "−1"], "r²SCAN": ["0", "−1"]}, "passivated": {"HSE06": ["0"], "HISS": ["0"], "r²SCAN": ["0"]}}, "charge_transition_levels_eV": {"bare": {"0/−1": {"HSE06": 1.35, "HISS": 1.79, "TASK": 0.79, "r²SCAN": 0.83}}, "passivated": "No deep level was found."}, "agreement_of_the_functionals": {"all_give_the_reaction_with_the_elements_one_sign": true, "all_give_one_effect_on_the_gap": true}, "bare_at_mid-gap_in_HSE06": [{"charge": "−1", "net_spin_moment_mu_B": 0, "atoms": [{"atom": "N4", "bonds_angstrom": {"Ga19": 1.86, "Ga22": 1.861, "Ga18": 1.862}, "bond_angles_degrees": [112.7, 112.9, 113.1], "iao_charge": -0.92, "iao_charge_in_the_clean_stack": -0.82}], "largest_move_of_a_host_atom_angstrom": {"within 5 Å": 0.09, "beyond": 0.07}, "localised_orbitals": [{"eV": 0.82, "spin": "both", "filling": 1.0, "share_on_the_near_atoms": 0.91, "largest_shares": {"N4": 0.63}}], "included_correction_for_periodic_images_eV": 0.11}], "passivated_in_HSE06": [{"charge": "0", "net_spin_moment_mu_B": 0, "atoms": [{"atom": "Se286", "bonds_angstrom": {"Ga22": 2.351, "Ga18": 2.354, "Ga19": 2.363}, "bond_angles_degrees": [96.1, 96.2, 96.8], "iao_charge": -0.05}], "new_bonds_angstrom": {"Ga18–Se286": 2.35, "Ga19–Se286": 2.36, "Ga22–Se286": 2.35}, "largest_move_of_a_host_atom_angstrom": {"within 5 Å": 0.17, "beyond": 0.06}, "included_correction_for_periodic_images_eV": 0.0, "near_atoms_angstrom": {"Se286": [0.0, 0.0, 0.0], "Ga22": [1.94, 0.56, 1.2], "Ga18": [-0.51, -1.96, 1.19], "Ga19": [-1.46, 1.41, 1.21], "O264": [-2.22, -0.41, -1.82], "O242": [0.68, 2.11, -1.88], "O245": [1.74, -1.6, -2.02], "N3": [0.85, -3.11, 0.46], "N8": [3.12, -0.81, 0.55], "N5": [-0.93, 3.11, 0.41], "N13": [-2.26, -2.31, 0.5], "N9": [2.24, 2.36, 0.55], "N14": [-3.19, 0.8, 0.66], "Al226": [-2.26, -2.18, -1.38], "Al220": [-0.91, 2.96, -1.55], "Al223": [0.87, -3.04, -1.44], "Al280": [3.13, -0.79, -1.32]}}], "charges_tried_and_not_held_with_the_passivant": {"r²SCAN": {"+2": "a hole lay in the stack's own filled states, wholly or in part", "+1": "a hole lay in the stack's own filled states, wholly or in part"}}, "run_times": ["r²SCAN relaxation in our DFT code, 16 runs (284 to 285 atoms): 73 to 2,264 s each on 16 vCPUs (AMD EPYC, Intel Xeon, Intel Xeon 6975P-C).", "search of the defect's forms with the learned potential PET-MAD, 2 runs (284 atoms): 129 to 167 s each on 16 vCPUs (Intel Xeon).", "r²SCAN single point with a search for lower states in our DFT code, 4 runs (284 to 285 atoms): 127 to 443 s each on 16 vCPUs (AMD EPYC, Intel Xeon).", "r²SCAN rough single points on the proposed forms in our DFT code, 3 runs (284 atoms): 76 to 134 s each on 16 vCPUs (AMD EPYC, Intel Xeon).", "HSE06 relaxation in our DFT code, 4 runs (284 to 285 atoms): 340 to 743 s each on 16 vCPUs (AMD EPYC, Intel Xeon).", "HSE06 single point with a search for lower states in our DFT code, 2 runs (284 to 285 atoms): 611 to 2,377 s each on 32 vCPUs (AMD EPYC, Intel Xeon).", "HSE06 relaxation in our DFT code (284 atoms): 369 s on 32 vCPUs (AMD EPYC).", "HSE06 single point with a search for lower states in our DFT code, 3 runs (284 atoms): 36 to 45 s each on one H200.", "HISS single point with a search for lower states in our DFT code, 2 runs (284 atoms): 52 to 55 s each on one H200.", "HISS single point with a search for lower states in our DFT code (285 atoms): 607 s on 32 vCPUs (AMD EPYC).", "TASK single point with a search for lower states in our DFT code, 3 runs (284 to 285 atoms): 132 to 219 s each on 16 vCPUs (AMD EPYC).", "HISS single point with a search for lower states in our DFT code (284 atoms): 90 s on one H100."]}